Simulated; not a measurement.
{"formula": "Mg2MnNi2", "space_group": "Immm", "property": "magnetic ground state among collinear orders", "method": {"name": "r²SCAN", "program": "dft", "known_error": "On metals of V to Ni other than oxides and halides in our tests, it told rightly whether a magnet has a net moment or is an antiferromagnet in 82 of 96, made strong magnets' net moments 14% too large on average, and gave moments to 13 of 22 that have no magnetic order. Its competing phases and elements may have used any of our builds. Put on one zero, their energies agreed within 0.13 meV per atom in nine of ten, but about one magnetic run in fifty ended in another state."}, "notes": ["The moments are spins alone, and a site's is that within a sphere whose radius is about 0.4 of its atom's shortest bond.", "Moments that are too large can reverse the polarisation's sign, as they do in iron.", "In our tests r²SCAN made most magnetic metals' net moments too large, a few by over half. A weak moment can be several times too large, and even a large one may not be real."], "caution": "Some of these results are doubtful; see the notes after them.", "structure": {"cell": {"a": 3.914, "b": 5.085, "c": 7.609}, "sites": [["Mg", "4i", 0, 0, 0.2968], ["Mn", "2b", 0, 0.5, 0.5], ["Ni", "4g", 0, 0.275, 0]], "relaxed_in": "r²SCAN", "starting_structure": "a calculated one from the Alexandria database"}, "values": {"magnetic_order": "ferromagnetic", "kind_of_order_is_decided_in_this_method": true, "net_moment_μB_per_formula_unit": 4.13, "magnetisation_T": 0.64, "site_moments_μB": {"Mg": -0.06, "Mn": 3.64, "Ni": 0.33}, "spin_polarisation_at_fermi_level_percent": -2, "list_of_orders": [{"order": "parallel spins", "energy_meV_per_magnetic_atom": 0}, {"order": "spins opposed in half of the Mn–Mn pairs at 3.92 Å, 1/4 at 4.98 Å and none at 5.07 Å", "energy_meV_per_magnetic_atom": 11.5}, {"order": "spins opposed in all of the Mn–Mn pairs at 3.92 Å, half at 4.98 Å and none at 5.07 Å", "energy_meV_per_magnetic_atom": 43}, {"order": "spins opposed in all of the Mn–Mn pairs at 3.92 Å, half at 4.98 Å and all at 5.07 Å", "energy_meV_per_magnetic_atom": 52}]}, "ground_state": {"method": "r²SCAN", "program": "dft", "energy_above_hull_meV_per_atom": 87}, "notes_on_the_results": {"notes": ["By their coarse meshes of k-points, the list's energies can be several meV off.", "The polarisation is averaged over about 0.1 eV, and is negative since it favours the minority spin.", "This is the lowest state found from eight collinear starts. The list's distances and energies, per Mn, are from rougher runs with fewer k-points, on the structure relaxed from parallel spins. With the two compared states relaxed and with the full k-points, the best other state lies 6.5 meV per Mn higher. The best other state turns over less often than the simplest orders do, as with two layers up and two down, or unevenly, as with one spin in four. Against parallel spins, the lowest of the simplest lies at +34 meV per Mn with the full k-points. The list leaves out further states, from +59 up."]}}